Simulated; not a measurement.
{"formula": "Nb3Pb", "space_group": "Pm-3n", "property": "relaxed structure and ground state", "method": {"name": "rVV10", "program": "VASP 6.6.1", "in_general": "The crystal is relaxed with density functional theory in VASP, a plane-wave PAW code, using rVV10, a nonlocal van der Waals functional, with spin. DFT starts from a learned potential's guess (PET-MAD or PET-OMat) where that lies near the starting structure, and from the starting structure too where the guess goes far. A few collinear magnetic orders are tried wherever a moment survives, and the relaxation keeps the starting symmetry unless such an order lowers it. All this is at 0 K, for perfectly ordered crystals, without zero-point energy, spin–orbit coupling or a Hubbard U. VASP gives the energies, forces and stresses, and our own optimiser moves the atoms and the cell, with the stress corrected for the finite cutoff."}, "structure": {"cell": {"a": 5.413}, "sites": [["Nb", "6c", 0.25, 0, 0.5], ["Pb", "2a", 0, 0, 0]], "relaxed_in": "rVV10", "starting_structure": "a measured one from the Crystallography Open Database", "before_relaxation": {"space_group": "Pm-3n", "cell": {"a": 5.27}, "sites": [["Nb", "6c", 0.25, 0, 0.5], ["Pb", "2a", 0, 0, 0]]}}, "values": {"volume_Å3_per_atom": 19.82, "density_g_per_cm3": 10.18, "formation_energy_eV_per_atom": 0.161, "band_gap_eV": 0.0, "magnetic_order": "none"}, "measured": ["Measured at an unlisted temperature: a = 5.270 Å (Monatshefte für Chemie 94, 473, 1963; COD 1523834). The relaxed volume is 8.4% larger."], "notes_on_the_results": {"notes": ["Relaxed Nb₃Pb: space group Pm-3n, 8 atoms in the primitive cell, 19.82 Å³ per atom, 10.18 g/cm³", "Neighbours: Nb has 10 Nb (2 at 2.71 and 8 at 3.31 Å) and 4 Pb at 3.03 Å. Pb has 12 Nb at 3.03 Å [icosahedron].", "Formation energy: 0.161 eV per atom, from bcc Nb (space group Im-3m) and fcc Pb (space group Fm-3m).", "Magnetism: no moments. No lower state came from starting with parallel or opposed spins.", "Band gap (rVV10): none, so it is a metal. The density of states at the Fermi level, averaged over about 0.1 eV, is 1.78 per eV per atom."]}, "run_times": {"this_calculation": ["VASP, rVV10 single point, 6 runs (8 atoms): from 42 s (128 k-points, light settings) to 85 s (128 k-points, spin-polarised, light settings) on 16 vCPUs, summing to 7.0 min.", "VASP, rVV10 single point, 3 runs (16 atoms, spin-polarised, light settings): from 2.1 min (64 k-points) to 3.1 min (4×4×4 k-mesh) on 32 vCPUs, summing to 7.8 min.", "The learned potential PET-OMat, finite-difference Hessian to precondition DFT's relaxation (8 atoms): 11 s on 4 vCPUs (AMD EPYC).", "VASP, rVV10 relaxation (8 atoms, 128 k-points, 3 steps): 3.3 min on 16 vCPUs (AMD EPYC).", "VASP, rVV10 single point with band energies (8 atoms, 250 k-points, bands at 48 k-points): 3.1 min on 16 vCPUs (AMD EPYC).", "Together these used 7.7 vCPU-hours."]}}